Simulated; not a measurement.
{"formula": "ScNi4Al8", "space_group": "I4/mmm", "property": "Bader charges", "method": {"name": "r²SCAN, with Bader's analysis of the density", "program": "our DFT code", "known_error": "In our tests on over 100 crystals, our DFT code's and VASP's mean charges of an element differed by 0.01 e in the median, and by about 0.3 e at most, in perchlorates, where our DFT code's match a calculation with all the electrons."}, "notes": ["Sites are numbered by element in the order of the structure's list, and are given only where an element's atoms differ by 0.05 e or more.", "A Bader charge is not an oxidation state: in a salt it's usually smaller, and in an alloy it also counts how the atoms share the space.", "Our own script averages the atoms' charges, and gives any maximum of the density on a bond between two like atoms of a non-metal or metalloid to those atoms.", "Electrons between the atoms, as in an electride, count as an atom's unless the density has a maximum there."], "structure": {"cell": {"a": 8.448, "c": 5.016}, "sites": [["Sc", "2a", 0, 0, 0], ["Ni", "8f", 0.25, 0.25, 0.25], ["Al", "8i", 0.3405, 0, 0], ["Al", "8j", 0.2797, 0.5, 0]], "relaxed_in": "r²SCAN", "starting_structure": "a calculated one from the Alexandria database"}, "values": {"mean_charges_e": {"Sc": 1.5, "Ni": -2.48, "Al": 1.05}, "charges_of_unlike_sites_e": {"Al1": 0.88, "Al2": 1.22}, "mean_basin_volumes_Å3": {"Sc": 11.5, "Ni": 21.3, "Al": 10.3}}, "ground_state": {"method": "r²SCAN", "program": "our DFT code", "energy_above_hull_meV_per_atom": 8, "magnetic_order": "none"}, "run_times": {"this_property": ["Our DFT code, r²SCAN single point with Bader charges (13 atoms, 500 k-points): 69 s on 4 vCPUs (AMD EPYC)."]}}